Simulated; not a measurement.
{"formula": "Rb2MgTiS4", "space_group": "I-4", "property": "electric field gradients and quadrupole couplings", "method": {"name": "r²SCAN+rVV10", "program": "dft", "known_error": "In our tests on 74 crystals, 83 quadrupole couplings of various elements lay typically 10% from the measured ones, and within 25% four times in five, though small ones can be far off."}, "notes": ["The gradients are for atoms at rest. Vzz is the tensor's principal value of largest size. A coupling is the size of eQVzz/h, for the isotope's tabulated quadrupole moment Q (Stone, IAEA, INDC(NDS)-0833, 2021). A site's number counts its element's sites in the structure's order.", "The remaining notes are on the crystal's structure and ground state.", "The gap in r²SCAN+rVV10 is typically 20 to 30% too narrow, by our tests."], "structure": {"cell": {"a": 7.206, "c": 8.772}, "sites": [["Rb", "2a", 0, 0, 0], ["Rb", "2c", 0, 0.5, 0.25], ["Mg", "2b", 0, 0, 0.5], ["Ti", "2d", 0, 0.5, 0.75], ["S", "8g", 0.1425, 0.2711, 0.617]], "relaxed_in": "r²SCAN+rVV10", "starting_structure": "a calculated one from the Alexandria database"}, "values": {"sites": {"Rb1": {"Vzz_1e21_V_per_m2": 5.09, "asymmetry": 0.0, "isotope": "87Rb", "quadrupole_coupling_size_MHz": 16.4, "highest_NQR_line_MHz": 8.22}, "Rb2": {"Vzz_1e21_V_per_m2": 0.185, "asymmetry": 0.0, "isotope": "87Rb", "quadrupole_coupling_size_MHz": 0.598, "highest_NQR_line_MHz": 0.299}, "Mg": {"Vzz_1e21_V_per_m2": 1.66, "asymmetry": 0.0, "isotope": "25Mg", "quadrupole_coupling_size_MHz": 8.01, "highest_NQR_line_MHz": 2.4}, "Ti": {"Vzz_1e21_V_per_m2": 2.53, "asymmetry": 0.0, "Vzz_axis": "along c", "isotope": "49Ti", "quadrupole_coupling_size_MHz": 15.1, "highest_NQR_line_MHz": 3.23}, "S": {"Vzz_1e21_V_per_m2": 1.88, "asymmetry": 0.68, "isotope": "33S", "quadrupole_coupling_size_MHz": 3.15, "highest_NQR_line_MHz": 1.69}}}, "ground_state": {"method": "r²SCAN+rVV10", "program": "dft", "energy_above_hull_meV_per_atom": 79, "magnetic_order": "none"}, "run_times": {"this_property": ["r²SCAN+rVV10 single point with electric field gradients (8 atoms, 192 k-points): 8 s on 4 vCPUs (AMD EPYC)."]}}